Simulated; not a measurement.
{"formula": "La2Co", "space_group": "C2/m", "property": "electric field gradients and quadrupole couplings", "method": {"name": "r²SCAN+rVV10", "program": "dft", "known_error": "In our tests on 74 crystals, 83 quadrupole couplings of various elements lay typically 10% from the measured ones, and within 25% four times in five, though small ones can be far off."}, "notes": ["The gradients are for atoms at rest. Vzz is the tensor's principal value of largest size. A coupling is the size of eQVzz/h, for the isotope's tabulated quadrupole moment Q (Stone, IAEA, INDC(NDS)-0833, 2021). A site's number counts its element's sites in the structure's order.", "The remaining notes are on the crystal's structure and ground state.", "r²SCAN puts the magnetic metals Cr, Fe and Co too low in energy beside many of their compounds, so one that has been made can seem unstable, most of all where that element is among its competing phases."], "caution": "Some of these results are doubtful; see the notes after them.", "values": {"sites": {"La1": {"Vzz_1e21_V_per_m2": 6.72, "asymmetry": 0.6, "isotope": "139La", "quadrupole_coupling_size_MHz": 33.5, "highest_NQR_line_MHz": 6.9}, "La2": {"Vzz_1e21_V_per_m2": -1.51, "asymmetry": 0.03, "isotope": "139La", "quadrupole_coupling_size_MHz": 7.53, "highest_NQR_line_MHz": 1.61}, "Co": {"Vzz_1e21_V_per_m2": -8.92, "asymmetry": 0.08, "Vzz_axis": "at 18° to its shortest bond (to Co)", "isotope": "59Co", "quadrupole_coupling_size_MHz": 90.6, "highest_NQR_line_MHz": 19.4}}}, "structure": {"cell": {"a": 13.098, "b": 3.829, "c": 8.707, "beta": 130.36}, "sites": [["La", "4i", 0.0609, 0, 0.3553], ["La", "4i", 0.2858, 0, 0.8567], ["Co", "4i", 0.4098, 0, 0.3093]], "relaxed_in": "r²SCAN+rVV10", "starting_structure": "a calculated one from the Open Quantum Materials Database"}, "ground_state": {"method": "r²SCAN+rVV10", "program": "dft", "energy_above_hull_meV_per_atom": 60, "magnetic_order": "none"}, "notes_on_the_results": {"notes": ["By Löwdin's projections, Co's d orbitals hold 7.96 electrons, and dxy + dx²−y² − (dxz + dyz)/2 − dz² is +0.08, with z along the axis of Vzz. These counts move charge from anions to cations, so they compare only between sites with like neighbours, and to about 0.03 electron. A positive imbalance makes Vzz more positive, but uneven p orbitals, which aren't counted, often outweigh it.", "At La1 and La2, a coarser mesh of k-points may change the gradient by up to a quarter, or by 0.04 × 10²¹ V/m² where it is small.", "The remaining notes are on the crystal's structure and ground state.", "Another structure of this formula, one from Alexandria in space group Pnma, lies 39 meV per atom below the crystal."]}, "run_times": {"this_property": ["r²SCAN+rVV10 single point with electric field gradients, 2 runs (6 atoms): 18 s (1,200 k-points) and 26 s (2,700 k-points) on 16 vCPUs (AMD EPYC).", "r²SCAN+rVV10 single point (6 atoms, 648 k-points): 19 s on 16 vCPUs (AMD EPYC).", "Together these used 17 vCPU-minutes."]}}